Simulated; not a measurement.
{"formula": "Gd2Ag", "space_group": "I4/mmm", "property": "electric field gradients and quadrupole couplings", "method": {"name": "r²SCAN", "program": "dft", "known_error": "In our tests on 74 crystals, none a known magnet or with a U, 83 quadrupole couplings lay typically 10% from the measured ones, but small ones can be far off, and in four salts with nearly degenerate d orbitals Fe's Mössbauer splittings were mostly 1.6 to 3 times too large."}, "notes": ["The gradients are for atoms at rest. Vzz is the tensor's principal value of largest size. A coupling is the size of eQVzz/h, for the isotope's tabulated quadrupole moment Q (Stone, IAEA, INDC(NDS)-0833, 2021).", "Spin–orbit coupling is left out, which can move the gradients at and beside Gd. In our tests it moved some heavy elements' by next to nothing, and Bi's in Bi₂Se₃ by over half.", "The gradient at Gd is less sure than the known error says: in our tests on three metals, Gd's was 0.4 to 1.6 times the measured one.", "The gradients are those of the magnetic state, whose order, uneven filling of the orbitals or slight distortion can give a site a gradient or an asymmetry that the structure's symmetry forbids. Where it makes a site's atoms differ, the largest is given. An NQR line leaves out the hyperfine field of that order, which would split it.", "The remaining notes are on the crystal's structure and ground state.", "r²SCAN can choose the wrong magnetic order in a metal."], "caution": "Some of these results are doubtful; see the notes after them.", "values": {"sites": {"Gd": {"Vzz_1e21_V_per_m2": 1.07, "asymmetry": 0.0, "Vzz_axis": "along c", "isotope": "155Gd", "quadrupole_coupling_size_MHz": 32.8, "highest_NQR_line_MHz": 16.4}, "Ag": {"Vzz_1e21_V_per_m2": -3.97, "asymmetry": 0.0}}}, "structure": {"cell": {"a": 3.657, "c": 12.252}, "sites": [["Gd", "4e", 0, 0, 0.3515], ["Ag", "2a", 0, 0, 0]], "relaxed_in": "r²SCAN", "starting_structure": "a calculated one from the Alexandria database"}, "ground_state": {"method": "r²SCAN", "program": "dft", "energy_above_hull_meV_per_atom": 0, "magnetic_order": "ferromagnetic"}, "notes_on_the_results": {"notes": ["At Ag, a coarser mesh of k-points may change the gradient by up to a quarter, or by 0.04 × 10²¹ V/m² where it is small."]}, "run_times": {"this_property": ["r²SCAN single point with electric field gradients, 2 runs (3 atoms, spin-polarised): 60 s (6,561 k-points) and 79 s (12,500 k-points) on 16 vCPUs (Intel Xeon)."]}}